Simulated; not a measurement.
{"material": "amorphous La₀.₇Al₀.₃O₁.₅ on Ge", "family": "amorphous insulators on silicon, germanium and other cubic channels", "design": {"channel": "Ge", "host": "La", "guest": "Al", "share": 0.3, "nitrogen": 0}, "what": "one periodic stack of amorphous La₀.₇Al₀.₃O₁.₅ and Ge(001), with two interfaces", "formula": "Al15La35Ge88O91", "method": "A stack is periodic, with two abrupt interfaces on Ge(001), and has no native oxide, interlayer, hydrogen or fixed charge. The insulator has just enough extra anions to take the electrons of the faces' cut bonds. The insulator was melted and quenched between the faces by the learned potential PET-MAD, with every mass set to 25 u, under restraints that keep the channel whole, its back bonds free of anions, the anions apart and the film unpolarised. Then r²SCAN relaxed it for up to about eight steps at one k-point, with the channel's inner planes held, and lined up the two sides by the potentials at their atoms. The insulator's edges are medians over 6 cells of the glass alone, which PET-MAD quenched and r²SCAN relaxed. They are from PBE0 with 1/ε∞ of exact exchange, in one snapshot of PET-MAD's zero-point and 300 K vibrations. The channel's edges are HSE06's at r²SCAN's lattice, with the valence edge raised as spin–orbit coupling raises r²SCAN's. The code is our DFT code, but for the channel's lattice and spin–orbit shift and the glass's ε∞, which are VASP's.", "check_against_measurements": {"summary": "This method failed its check, against internal photoemission from one group on 12 channels and photoemission from seven groups on silicon. Between channels, a change in the insulator's conduction edge over the channel's valence edge was 0.68 eV off (root mean square), where 0.5 was allowed and predicting no change gives 0.70. A change of insulator was 0.69 eV off for electrons, against 0.64, and 0.87 for holes, against 0.92. Without silica, both were about twice as far off as predicting no change. Against internal photoemission, the conduction edges of insulators other than silica lay 0.5 eV too low on silicon, on average, and 0.5 eV too high on germanium. Barriers for holes were 0.7 eV too high on average, and Al₂O₃'s and HfO₂'s on silicon 0.9 to 2.3 eV too high. Nine of the alloy channels weren't compared, SiGe among them. The channel's gap, which the barrier for electrons subtracts, is unchecked, as are the density, the permittivity and the bonds.", "properties": {}}, "caveats": ["The potential feels no long-range field, and it sets where the ions near the interface end up, and so the interface's dipole. Melting eight pairs again in r²SCAN moved their mean barriers by up to 0.7 eV, and the standard errors leave that out.", "A stack has a gap if r²SCAN gives it over 0.3 eV at its one k-point. The others are averaged in, and the mean is unsound if they are the majority.", "By our own rule, a cell is partly crystallised if its cations' strongest Bragg peak is over half a perfect crystal's. Glassy ones have 0.15 to 0.4 of it, and some lie between.", "The hybrid's gaps of these glasses can miss those of real films by about 2 eV either way. Silica's is 9.9 eV against a measured 8.9 (Afanas'ev and Stesmans, 2000)."], "against_photoemission": "This very pair wasn't compared. In the check's Hf₂La₂O₇ on Ge, the insulator's conduction edge over the channel's valence edge is 0.71 eV above one group's measured value, and the barrier for holes is 0.65 eV below what follows from that group's gap of the insulator. This design may miss by another amount.", "this_stack": {"electron_barrier_ev": 3.219, "hole_barrier_ev": 1.669, "r2scan_gap_at_one_k_point_ev": 0.457}, "mean_of_all_stacks": {"electron_barrier_ev": 2.825, "hole_barrier_ev": 2.063, "percent_with_a_gap": 90.0}, "partly_crystallised": false, "strongest_bragg_peak_of_the_cations": 0.258, "mean_atom_of_the_channel_faces": {"bonds_to_insulator_anions": 1.938, "bonds_to_insulator_cations": 0.0, "bonds_along_the_face": 0.0, "share_with_under_four_bonds": 0.062}, "largest_force_left_ev_angstrom": 0.095, "quench_ps": 13.8, "structure_from_learned_potential": {"lattice_angstrom": [[11.361, 0.0, 0.0], [0.0, 11.361, 0.0], [0.0, 0.0, 33.4]], "sites_fractional": [["Ge", 0.0005, 0.9748, 0.4298], ["Ge", 0.2655, 0.2762, 0.4196], ["Ge", 0.027, 0.5312, 0.428], ["Ge", 0.2496, 0.7457, 0.437], ["Ge", 0.5027, 0.0269, 0.4187], ["Ge", 0.737, 0.2341, 0.4187], ["Ge", 0.4811, 0.4777, 0.4252], ["Ge", 0.7745, 0.7777, 0.4248], ["Ge", 0.125, 0.3899, 0.3815], ["Ge", 0.3717, 0.1372, 0.3765], ["Ge", 0.1373, 0.8641, 0.3855], ["Ge", 0.3699, 0.6306, 0.3868], ["Ge", 0.6237, 0.3788, 0.3809], ["Ge", 0.8877, 0.118, 0.3843], ["Ge", 0.6243, 0.8785, 0.3833], ["Ge", 0.8827, 0.6326, 0.3839], ["Ge", 0.0024, 0.2527, 0.3417], ["Ge", 0.2474, 0.9987, 0.3408], ["Ge", 0.0047, 0.754, 0.3404], ["Ge", 0.2543, 0.5073, 0.34], ["Ge", 0.5043, 0.2555, 0.3375], ["Ge", 0.7538, 0.0012, 0.341], ["Ge", 0.4996, 0.748, 0.3424], ["Ge", 0.7543, 0.505, 0.3418], ["Ge", 0.125, 0.125, 0.2976], ["Ge", 0.375, 0.375, 0.2976], ["Ge", 0.125, 0.625, 0.2976], ["Ge", 0.375, 0.875, 0.2976], ["Ge", 0.625, 0.125, 0.2976], ["Ge", 0.875, 0.375, 0.2976], ["Ge", 0.625, 0.625, 0.2976], ["Ge", 0.875, 0.875, 0.2976], ["Ge", 0.0, 0.0, 0.2551], ["Ge", 0.25, 0.25, 0.2551], ["Ge", 0.0, 0.5, 0.2551], ["Ge", 0.25, 0.75, 0.2551], ["Ge", 0.5, 0.0, 0.2551], ["Ge", 0.75, 0.25, 0.2551], ["Ge", 0.5, 0.5, 0.2551], ["Ge", 0.75, 0.75, 0.2551], ["Ge", 0.125, 0.375, 0.2126], ["Ge", 0.375, 0.125, 0.2126], ["Ge", 0.125, 0.875, 0.2126], ["Ge", 0.375, 0.625, 0.2126], ["Ge", 0.625, 0.375, 0.2126], ["Ge", 0.875, 0.125, 0.2126], ["Ge", 0.625, 0.875, 0.2126], ["Ge", 0.875, 0.625, 0.2126], ["Ge", 0.0, 0.25, 0.1701], ["Ge", 0.25, 0.0, 0.1701], ["Ge", 0.0, 0.75, 0.1701], ["Ge", 0.25, 0.5, 0.1701], ["Ge", 0.5, 0.25, 0.1701], ["Ge", 0.75, 0.0, 0.1701], ["Ge", 0.5, 0.75, 0.1701], ["Ge", 0.75, 0.5, 0.1701], ["Ge", 0.125, 0.125, 0.1276], ["Ge", 0.375, 0.375, 0.1276], ["Ge", 0.125, 0.625, 0.1276], ["Ge", 0.375, 0.875, 0.1276], ["Ge", 0.625, 0.125, 0.1276], ["Ge", 0.875, 0.375, 0.1276], ["Ge", 0.625, 0.625, 0.1276], ["Ge", 0.875, 0.875, 0.1276], ["Ge", 0.0047, 0.9969, 0.0829], ["Ge", 0.252, 0.2485, 0.0836], ["Ge", 0.9969, 0.5055, 0.0852], ["Ge", 0.2518, 0.7482, 0.0843], ["Ge", 0.5033, 0.9972, 0.0853], ["Ge", 0.753, 0.2462, 0.0852], ["Ge", 0.5003, 0.4987, 0.083], ["Ge", 0.753, 0.7475, 0.0824], ["Ge", 0.1223, 0.3799, 0.045], ["Ge", 0.3827, 0.1218, 0.042], ["Ge", 0.136, 0.8749, 0.039], ["Ge", 0.3703, 0.6216, 0.0401], ["Ge", 0.6297, 0.3693, 0.0423], ["Ge", 0.8776, 0.1233, 0.0416], ["Ge", 0.6263, 0.8743, 0.0416], ["Ge", 0.8802, 0.6263, 0.0375], ["Ge", 0.9883, 0.2717, 0.0027], ["Ge", 0.2885, 0.9813, 0.9964], ["Ge", 0.0315, 0.7327, 0.9956], ["Ge", 0.2241, 0.5092, 0.9982], ["Ge", 0.525, 0.2248, 0.9987], ["Ge", 0.7381, 0.0123, 0.9992], ["Ge", 0.4857, 0.763, 0.0002], ["Ge", 0.7731, 0.4708, 0.9991], ["O", 0.4246, 0.2341, 0.6732], ["O", 0.5346, 0.683, 0.9592], ["La", 0.7785, 0.9616, 0.886], ["O", 0.0286, 0.8544, 0.6669], ["Al", 0.7868, 0.3092, 0.5785], ["O", 0.0601, 0.0011, 0.4774], ["O", 0.6344, 0.1207, 0.978], ["Al", 0.4768, 0.8533, 0.545], ["O", 0.8182, 0.3537, 0.8666], ["O", 0.3927, 0.4916, 0.5291], ["O", 0.5984, 0.9278, 0.5207], ["O", 0.2927, 0.2222, 0.7907], ["Al", 0.1901, 0.2082, 0.5892], ["O", 0.1782, 0.5771, 0.7787], ["O", 0.2577, 0.61, 0.5996], ["Al", 0.5266, 0.5561, 0.5173], ["Al", 0.3085, 0.558, 0.7459], ["O", 0.3767, 0.9425, 0.7322], ["La", 0.6459, 0.121, 0.8057], ["O", 0.5205, 0.2782, 0.8145], ["La", 0.3327, 0.1429, 0.7269], ["La", 0.2663, 0.0655, 0.502], ["La", 0.5554, 0.4751, 0.8252], ["O", 0.7739, 0.2163, 0.7567], ["O", 0.4108, 0.5774, 0.7862], ["La", 0.5732, 0.9076, 0.728], ["La", 0.6784, 0.6654, 0.9055], ["O", 0.7269, 0.7195, 0.4708], ["La", 0.2419, 0.5522, 0.8516], ["La", 0.6271, 0.2452, 0.697], ["O", 0.8546, 0.8848, 0.7344], ["Al", 0.6256, 0.4865, 0.6017], ["La", 0.4194, 0.7058, 0.637], ["O", 0.376, 0.3691, 0.442], ["O", 0.3282, 0.6489, 0.7022], ["O", 0.9864, 0.2993, 0.7231], ["O", 0.5967, 0.8458, 0.8865], ["O", 0.0149, 0.8027, 0.9491], ["O", 0.0779, 0.2212, 0.9639], ["La", 0.4782, 0.2091, 0.6044], ["La", 0.921, 0.5255, 0.8474], ["La", 0.9944, 0.2652, 0.5005], ["O", 0.1565, 0.8326, 0.7844], ["Al", 0.8538, 0.3474, 0.7475], ["La", 0.2685, 0.4243, 0.6506], ["Al", 0.254, 0.9262, 0.5916], ["O", 0.5799, 0.7935, 0.6738], ["O", 0.5505, 0.1166, 0.7389], ["O", 0.6433, 0.5171, 0.5491], ["O", 0.3288, 0.8934, 0.5453], ["Al", 0.9286, 0.7896, 0.7009], ["O", 0.8708, 0.3553, 0.9795], ["La", 0.4824, 0.7691, 0.8276], ["La", 0.2126, 0.8428, 0.7125], ["O", 0.1124, 0.1617, 0.5468], ["Al", 0.325, 0.3511, 0.533], ["O", 0.9625, 0.4782, 0.4718], ["O", 0.1228, 0.2509, 0.6348], ["O", 0.8739, 0.1332, 0.907], ["O", 0.2757, 0.4167, 0.7243], ["O", 0.268, 0.8464, 0.6368], ["O", 0.7799, 0.7734, 0.5478], ["O", 0.1813, 0.396, 0.5173], ["O", 0.1274, 0.6186, 0.9796], ["La", 0.1253, 0.3523, 0.7738], ["La", 0.9577, 0.215, 0.8486], ["O", 0.8469, 0.971, 0.6069], ["O", 0.6038, 0.9166, 0.7988], ["O", 0.0628, 0.1447, 0.7935], ["O", 0.038, 0.7082, 0.7254], ["O", 0.7617, 0.4202, 0.6151], ["La", 0.1854, 0.9915, 0.8345], ["O", 0.1841, 0.2047, 0.4562], ["La", 0.199, 0.5879, 0.5273], ["O", 0.4738, 0.2763, 0.9518], ["O", 0.3525, 0.8895, 0.8575], ["O", 0.5977, 0.4341, 0.8892], ["La", 0.25, 0.2494, 0.9184], ["O", 0.0808, 0.5025, 0.6487], ["Al", 0.3786, 0.25, 0.8335], ["O", 0.622, 0.1265, 0.4336], ["O", 0.4001, 0.8806, 0.9769], ["O", 0.8812, 0.1112, 0.6765], ["La", 0.654, 0.138, 0.5074], ["La", 0.029, 0.0297, 0.9379], ["Al", 0.0777, 0.6991, 0.7759], ["O", 0.3448, 0.3738, 0.8651], ["O", 0.1367, 0.6297, 0.4497], ["O", 0.9492, 0.6778, 0.8026], ["O", 0.1159, 0.1369, 0.8841], ["O", 0.4229, 0.0017, 0.4618], ["O", 0.6196, 0.6221, 0.626], ["La", 0.7893, 0.7973, 0.7973], ["La", 0.9403, 0.0773, 0.7445], ["O", 0.6519, 0.246, 0.5644], ["La", 0.4659, 0.492, 0.9334], ["O", 0.6287, 0.1036, 0.881], ["O", 0.5131, 0.8449, 0.5951], ["O", 0.8789, 0.3738, 0.5429], ["O", 0.7698, 0.4147, 0.7092], ["Al", 0.7987, 0.0992, 0.6317], ["O", 0.5587, 0.521, 0.4673], ["O", 0.275, 0.0788, 0.6003], ["O", 0.3978, 0.2157, 0.5241], ["O", 0.0938, 0.4036, 0.844], ["O", 0.8789, 0.8807, 0.4451], ["O", 0.703, 0.496, 0.9535], ["O", 0.6494, 0.1184, 0.6428], ["O", 0.2951, 0.3221, 0.5856], ["O", 0.7829, 0.2715, 0.4663], ["O", 0.8461, 0.0986, 0.5199], ["O", 0.2688, 0.446, 0.9524], ["La", 0.4585, 0.9924, 0.9051], ["O", 0.5252, 0.7158, 0.5221], ["O", 0.66, 0.7178, 0.7509], ["O", 0.855, 0.7444, 0.8857], ["O", 0.8356, 0.7097, 0.6683], ["O", 0.8727, 0.2126, 0.6065], ["O", 0.6765, 0.6439, 0.8356], ["O", 0.0191, 0.6397, 0.5555], ["O", 0.1013, 0.9046, 0.5822], ["Al", 0.007, 0.7661, 0.8966], ["La", 0.6841, 0.6092, 0.6969], ["La", 0.9384, 0.9411, 0.54], ["O", 0.0384, 0.9093, 0.879], ["O", 0.9135, 0.4135, 0.789], ["La", 0.8486, 0.5651, 0.5259], ["Al", 0.6663, 0.7891, 0.5127], ["La", 0.0804, 0.6919, 0.621], ["O", 0.4384, 0.6109, 0.8741], ["La", 0.9459, 0.3571, 0.6563], ["O", 0.0831, 0.6442, 0.879], ["O", 0.8057, 0.9469, 0.9583], ["O", 0.1458, 0.0467, 0.7065], ["O", 0.3575, 0.1339, 0.8679], ["La", 0.7111, 0.2773, 0.9162], ["O", 0.5058, 0.408, 0.6218], ["La", 0.0561, 0.0393, 0.6437], ["O", 0.2576, 0.0439, 0.9491], ["O", 0.8326, 0.0278, 0.8201], ["La", 0.7076, 0.8149, 0.6172]]}, "structure_after_r2scan": {"lattice_angstrom": [[11.361, 0.0, 0.0], [0.0, 11.361, 0.0], [0.0, 0.0, 33.4]], "sites_fractional": [["Ge", 0.9941, 0.9679, 0.4312], ["Ge", 0.2619, 0.2694, 0.4214], ["Ge", 0.0233, 0.5248, 0.4299], ["Ge", 0.2443, 0.7396, 0.4403], ["Ge", 0.4986, 0.0217, 0.4196], ["Ge", 0.7302, 0.2297, 0.4214], ["Ge", 0.4793, 0.4708, 0.4282], ["Ge", 0.7693, 0.7716, 0.4245], ["Ge", 0.1236, 0.3859, 0.3826], ["Ge", 0.3691, 0.1334, 0.377], ["Ge", 0.1359, 0.8612, 0.3853], ["Ge", 0.3684, 0.6287, 0.3871], ["Ge", 0.6221, 0.3763, 0.3813], ["Ge", 0.8838, 0.1168, 0.3848], ["Ge", 0.6216, 0.8762, 0.3831], ["Ge", 0.8811, 0.6279, 0.3844], ["Ge", 0.0008, 0.2507, 0.3421], ["Ge", 0.2451, 0.9966, 0.3406], ["Ge", 0.0027, 0.752, 0.341], ["Ge", 0.2534, 0.5048, 0.3411], ["Ge", 0.5017, 0.253, 0.3384], ["Ge", 0.7516, 0.9996, 0.3415], ["Ge", 0.4979, 0.7455, 0.3422], ["Ge", 0.7525, 0.5026, 0.3417], ["Ge", 0.125, 0.125, 0.2976], ["Ge", 0.375, 0.375, 0.2976], ["Ge", 0.125, 0.625, 0.2976], ["Ge", 0.375, 0.875, 0.2976], ["Ge", 0.625, 0.125, 0.2976], ["Ge", 0.875, 0.375, 0.2976], ["Ge", 0.625, 0.625, 0.2976], ["Ge", 0.875, 0.875, 0.2976], ["Ge", 0.0, 0.0, 0.2551], ["Ge", 0.25, 0.25, 0.2551], ["Ge", 0.0, 0.5, 0.2551], ["Ge", 0.25, 0.75, 0.2551], ["Ge", 0.5, 0.0, 0.2551], ["Ge", 0.75, 0.25, 0.2551], ["Ge", 0.5, 0.5, 0.2551], ["Ge", 0.75, 0.75, 0.2551], ["Ge", 0.125, 0.375, 0.2126], ["Ge", 0.375, 0.125, 0.2126], ["Ge", 0.125, 0.875, 0.2126], ["Ge", 0.375, 0.625, 0.2126], ["Ge", 0.625, 0.375, 0.2126], ["Ge", 0.875, 0.125, 0.2126], ["Ge", 0.625, 0.875, 0.2126], ["Ge", 0.875, 0.625, 0.2126], ["Ge", 0.0, 0.25, 0.1701], ["Ge", 0.25, 0.0, 0.1701], ["Ge", 0.0, 0.75, 0.1701], ["Ge", 0.25, 0.5, 0.1701], ["Ge", 0.5, 0.25, 0.1701], ["Ge", 0.75, 0.0, 0.1701], ["Ge", 0.5, 0.75, 0.1701], ["Ge", 0.75, 0.5, 0.1701], ["Ge", 0.125, 0.125, 0.1276], ["Ge", 0.375, 0.375, 0.1276], ["Ge", 0.125, 0.625, 0.1276], ["Ge", 0.375, 0.875, 0.1276], ["Ge", 0.625, 0.125, 0.1276], ["Ge", 0.875, 0.375, 0.1276], ["Ge", 0.625, 0.625, 0.1276], ["Ge", 0.875, 0.875, 0.1276], ["Ge", 0.0028, 0.9985, 0.0839], ["Ge", 0.2496, 0.2496, 0.0848], ["Ge", 0.994, 0.5077, 0.0858], ["Ge", 0.2504, 0.7491, 0.085], ["Ge", 0.5013, 0.9977, 0.0856], ["Ge", 0.7507, 0.2479, 0.0866], ["Ge", 0.499, 0.4999, 0.0844], ["Ge", 0.7508, 0.7488, 0.0831], ["Ge", 0.1174, 0.3786, 0.0469], ["Ge", 0.378, 0.1231, 0.0433], ["Ge", 0.1316, 0.8748, 0.0404], ["Ge", 0.3692, 0.6213, 0.0416], ["Ge", 0.6251, 0.3691, 0.0445], ["Ge", 0.873, 0.1241, 0.0436], ["Ge", 0.6219, 0.8723, 0.0418], ["Ge", 0.8748, 0.6267, 0.0376], ["Ge", 0.9801, 0.2735, 0.0049], ["Ge", 0.2828, 0.9817, 0.9989], ["Ge", 0.029, 0.7323, 0.997], ["Ge", 0.2217, 0.5077, 0.0019], ["Ge", 0.5206, 0.2266, 0.0011], ["Ge", 0.7344, 0.0131, 0.0017], ["Ge", 0.48, 0.7612, 0.9999], ["Ge", 0.7617, 0.472, 0.0008], ["O", 0.3878, 0.2194, 0.6723], ["O", 0.517, 0.6893, 0.9562], ["La", 0.7733, 0.9583, 0.886], ["O", 0.0115, 0.8404, 0.6665], ["Al", 0.7795, 0.2877, 0.5806], ["O", 0.0512, 0.9951, 0.4785], ["O", 0.6319, 0.124, 0.9822], ["Al", 0.4688, 0.836, 0.546], ["O", 0.8307, 0.3678, 0.8813], ["O", 0.3875, 0.4738, 0.5321], ["O", 0.5894, 0.912, 0.5213], ["O", 0.2721, 0.2083, 0.797], ["Al", 0.1833, 0.193, 0.5902], ["O", 0.1557, 0.565, 0.7776], ["O", 0.2483, 0.5924, 0.6013], ["Al", 0.5208, 0.5392, 0.5214], ["Al", 0.2864, 0.5417, 0.7455], ["O", 0.3666, 0.9295, 0.7324], ["La", 0.6248, 0.1167, 0.8058], ["O", 0.504, 0.2794, 0.8169], ["La", 0.3119, 0.1352, 0.7302], ["La", 0.2596, 0.0511, 0.504], ["La", 0.5468, 0.4759, 0.8228], ["O", 0.753, 0.1949, 0.7557], ["O", 0.3862, 0.5661, 0.7857], ["La", 0.5639, 0.9211, 0.7235], ["La", 0.6655, 0.6598, 0.9021], ["O", 0.7161, 0.7117, 0.4691], ["La", 0.2296, 0.5478, 0.8481], ["La", 0.5949, 0.2539, 0.6961], ["O", 0.8328, 0.8645, 0.7347], ["Al", 0.6199, 0.4626, 0.6072], ["La", 0.4057, 0.6943, 0.6389], ["O", 0.3722, 0.3635, 0.4429], ["O", 0.3097, 0.6266, 0.7013], ["O", 0.9562, 0.2975, 0.7254], ["O", 0.5951, 0.8387, 0.8782], ["O", 0.016, 0.8004, 0.9504], ["O", 0.0686, 0.2197, 0.9669], ["La", 0.466, 0.1799, 0.6063], ["La", 0.9059, 0.5301, 0.8475], ["La", 0.9887, 0.2475, 0.5016], ["O", 0.149, 0.8217, 0.7848], ["Al", 0.8238, 0.3329, 0.7516], ["La", 0.2616, 0.4019, 0.6537], ["Al", 0.2403, 0.9091, 0.5911], ["O", 0.5706, 0.7852, 0.6747], ["O", 0.5184, 0.1263, 0.7397], ["O", 0.6338, 0.4996, 0.5546], ["O", 0.32, 0.8752, 0.5459], ["Al", 0.914, 0.776, 0.701], ["O", 0.8623, 0.3583, 0.9831], ["La", 0.4546, 0.7714, 0.8161], ["La", 0.1998, 0.8339, 0.7129], ["O", 0.1061, 0.149, 0.5474], ["Al", 0.3203, 0.3339, 0.5351], ["O", 0.9593, 0.4684, 0.4729], ["O", 0.1126, 0.2351, 0.6349], ["O", 0.8623, 0.1312, 0.9088], ["O", 0.2603, 0.3953, 0.7275], ["O", 0.2517, 0.8327, 0.637], ["O", 0.7718, 0.7538, 0.5469], ["O", 0.1771, 0.3785, 0.5193], ["O", 0.1252, 0.6168, 0.9836], ["La", 0.1034, 0.3392, 0.7749], ["La", 0.9458, 0.2241, 0.8522], ["O", 0.822, 0.952, 0.6082], ["O", 0.5754, 0.9239, 0.7946], ["O", 0.0415, 0.136, 0.7956], ["O", 0.0281, 0.699, 0.7246], ["O", 0.7607, 0.4021, 0.617], ["La", 0.1712, 0.9972, 0.8339], ["O", 0.1823, 0.193, 0.457], ["La", 0.1904, 0.5691, 0.5324], ["O", 0.4706, 0.28, 0.9551], ["O", 0.3409, 0.8905, 0.8535], ["O", 0.5877, 0.4263, 0.8882], ["La", 0.2428, 0.2456, 0.9214], ["O", 0.0727, 0.4827, 0.6523], ["Al", 0.3648, 0.249, 0.8369], ["O", 0.6151, 0.1232, 0.4341], ["O", 0.3953, 0.8838, 0.9803], ["O", 0.8751, 0.0887, 0.6781], ["La", 0.644, 0.1233, 0.5093], ["La", 0.02, 0.0284, 0.9387], ["Al", 0.0626, 0.6937, 0.7754], ["O", 0.3303, 0.3723, 0.8694], ["O", 0.1316, 0.6243, 0.4507], ["O", 0.9314, 0.681, 0.8009], ["O", 0.107, 0.138, 0.886], ["O", 0.4191, 0.9923, 0.4622], ["O", 0.5984, 0.5951, 0.6326], ["La", 0.7637, 0.793, 0.7988], ["La", 0.9194, 0.0613, 0.7469], ["O", 0.6442, 0.2233, 0.5673], ["La", 0.4514, 0.4916, 0.9287], ["O", 0.6194, 0.0977, 0.8828], ["O", 0.5052, 0.8281, 0.596], ["O", 0.8715, 0.3525, 0.5447], ["O", 0.7234, 0.4132, 0.7215], ["Al", 0.7826, 0.0795, 0.6355], ["O", 0.5559, 0.5061, 0.4711], ["O", 0.2663, 0.0612, 0.5994], ["O", 0.3919, 0.1981, 0.5253], ["O", 0.084, 0.4002, 0.8426], ["O", 0.8737, 0.8733, 0.445], ["O", 0.685, 0.4974, 0.9569], ["O", 0.6354, 0.1022, 0.6503], ["O", 0.2924, 0.3035, 0.5875], ["O", 0.7722, 0.2679, 0.4688], ["O", 0.8361, 0.0855, 0.5196], ["O", 0.2656, 0.439, 0.9576], ["La", 0.4527, 0.979, 0.9018], ["O", 0.5191, 0.6985, 0.5235], ["O", 0.6122, 0.7159, 0.7579], ["O", 0.8481, 0.7386, 0.8898], ["O", 0.8214, 0.6902, 0.6703], ["O", 0.8603, 0.1896, 0.6093], ["O", 0.6982, 0.612, 0.8354], ["O", 0.0069, 0.6157, 0.5594], ["O", 0.0885, 0.8919, 0.5809], ["Al", 0.0004, 0.7645, 0.8975], ["La", 0.6625, 0.6092, 0.7033], ["La", 0.9218, 0.9257, 0.5427], ["O", 0.0254, 0.9092, 0.8802], ["O", 0.8811, 0.3819, 0.7965], ["La", 0.8401, 0.5448, 0.5284], ["Al", 0.6574, 0.7741, 0.5125], ["La", 0.0697, 0.6697, 0.6256], ["O", 0.4389, 0.6104, 0.8686], ["La", 0.9378, 0.3378, 0.6573], ["O", 0.0775, 0.6453, 0.8785], ["O", 0.8034, 0.947, 0.9616], ["O", 0.1289, 0.0326, 0.7092], ["O", 0.3524, 0.1335, 0.8724], ["La", 0.7, 0.275, 0.9189], ["O", 0.5161, 0.368, 0.6296], ["La", 0.0446, 0.0248, 0.6444], ["O", 0.2462, 0.0414, 0.9523], ["O", 0.8094, 0.008, 0.8188], ["La", 0.6985, 0.7862, 0.6175]]}, "definitions": "The barrier for holes is the channel's valence edge less the insulator's, and that for electrons is the insulator's conduction edge less the channel's. By our own rule, the glass's valence edge passes over one filled level for every 20 anions, which in oxides usually puts it 0.2 to 0.7 eV under the highest, and with nitrogen can put it further. Its conduction edge passes over up to as many empty levels that are spread over fewer than ten atoms.", "run_times": ["r²SCAN and HSE06 on the channel's crystal in our DFT code (8 atoms): 44 s on 16 vCPUs (Intel Xeon).", "melt, quench and vibrations of the glass with PET-MAD, 6 runs (100 atoms): 1,392 to 1,941 s each on 4 vCPUs (AMD EPYC).", "r²SCAN relaxation of the glass in our DFT code, 6 runs (100 atoms): 110 to 1,092 s each on 16 vCPUs (AMD EPYC, Intel Xeon).", "levels of the glass in our DFT code, once with HSE06 and twice with dielectric-dependent PBE0, 6 runs (100 atoms): 223 to 820 s each on 16 vCPUs (AMD EPYC, Intel Xeon).", "melt and quench of the insulator on the channel with PET-MAD, 10 runs (229 atoms): 606 to 1,008 s each on 16 vCPUs (AMD EPYC, Intel Xeon).", "r²SCAN relaxation of the stack in our DFT code, 10 runs (229 atoms): 385 to 1,187 s each on 16 vCPUs (Intel Xeon)."]}